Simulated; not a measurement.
{"formula": "CdTcO4Br", "space_group": "C2/m", "property": "orbital make-up of the electronic states", "method": {"name": "r²SCAN, with Löwdin's projections of the states", "program": "our DFT code", "known_error": "In our tests on 61 crystals, our DFT code and VASP agreed within 0.05 eV on a centre and 1 point on a share nine times in ten, but another choice of orbitals often changes a share by 10 to 60% of itself, and typically moves a centre by 0.1 eV, or by 0.3 for an early metal's d and 0.7 for a metal's p."}, "notes": ["Our DFT code projects the states on free atoms' orbitals, made orthogonal by Löwdin's method, and our own script averages over energy, so counts and shares are approximate.", "A shell's centre is the mean energy of the middle 80% of its filled states, over all its element's atoms, and its marks are the means around their 10% and 90% points. Its count includes its share of the bonds, so a formally empty shell has one too.", "What a shell has below the lowest energy that is counted, as in the 2s bands of N, O and F, is left out, so its count can be short.", "In our tests against measurement (in arXiv:1505.05245 and arXiv:2007.11150), r²SCAN put the d states of Zn and Cd 1.6 to 3.2 eV too high.", "Energies are from the valence-band top, and states are counted down to −12 eV, or −17 for Cd 4d. A shell may have gaps between its marks, so its centre is a mean and needn't be a level. Weight in a distant band can pull a mark far out, and the centre too.", "The shares of the highest filled and the lowest empty state are means over any states that are degenerate with them. Those within 0.3 eV can differ, since a flatter band nearby can outweigh that state.", "The rest of the states lies in shells that aren't named, such as most elements' outer s, or in no orbital, as between the atoms. Most metals' empty p shells aren't projected on, so their neighbours' counts and shares take in part of that weight.", "These states are calculated without spin–orbit coupling, which would split Br 4p.", "The remaining notes are on the crystal's structure and ground state.", "The gap of an oxide of Zn, Cd, In or tetravalent Sn in r²SCAN is often half the real one."], "structure": {"cell": {"a": 9.363, "b": 7.327, "c": 9.958, "beta": 119.72}, "sites": [["Cd", "4i", 0.1631, 0, 0.2027], ["Tc", "4i", 0.3592, 0, 0.6543], ["O", "4i", 0.2162, 0, 0.4609], ["O", "4i", 0.4473, 0, 0.3243], ["O", "8j", 0.1682, 0.3106, 0.2608], ["Br", "4i", 0.1624, 0, 0.9354]], "relaxed_in": "r²SCAN", "starting_structure": "a calculated one from the Alexandria database"}, "values": {"filled_shells": {"Cd 4d": {"electrons_per_atom": 9.9, "centre_eV": -7.04, "lower_mark_eV": -7.5, "upper_mark_eV": -5.6}, "Tc 4d": {"electrons_per_atom": 4.2, "centre_eV": -5.7, "lower_mark_eV": -6.9, "upper_mark_eV": -5.1}, "O 2p": {"electrons_per_atom": 4.7, "centre_eV": -3.44, "lower_mark_eV": -6.3, "upper_mark_eV": -1.9}, "Br 4p": {"electrons_per_atom": 5.6, "centre_eV": -1.06, "lower_mark_eV": -2.9, "upper_mark_eV": -0.2}}, "shares_within_0.3_eV_of_the_valence_band_top_percent": {"Br 4p": 96, "O 2p": 2, "Cd 4d": 1, "the rest": 1}, "shares_within_0.3_eV_of_the_conduction_band_bottom_percent": {"Tc 4d": 48, "O 2p": 47, "Br 4p": 1, "the rest": 5}, "shares_of_the_highest_filled_state_percent": {"Br 4p": 98, "Cd 4d": 1, "O 2p": 1}, "shares_of_the_lowest_empty_state_percent": {"Tc 4d": 48, "O 2p": 43, "Br 4p": 1, "the rest": 8}}, "ground_state": {"method": "r²SCAN", "program": "our DFT code", "energy_above_hull_meV_per_atom": 8, "magnetic_order": "none"}, "run_times": {"this_property": ["Our DFT code, r²SCAN single point with density of states (14 atoms, 5×5×5 k-mesh, 10×10×10 k-mesh for the density of states): 63 s on 16 vCPUs (Intel Xeon)."]}}